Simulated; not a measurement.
{"formula": "ScRuCuIn", "space_group": "Pmmm", "property": "electric field gradients and quadrupole couplings", "method": {"name": "r²SCAN", "program": "dft", "known_error": "In our tests on 74 crystals, 83 quadrupole couplings of various elements lay typically 10% from the measured ones, and within 25% four times in five, though small ones can be far off."}, "notes": ["The gradients are for atoms at rest. Vzz is the tensor's principal value of largest size. A coupling is the size of eQVzz/h, for the isotope's tabulated quadrupole moment Q (Stone, IAEA, INDC(NDS)-0833, 2021).", "Spin–orbit coupling is left out, which can move the gradients at and beside In. In our tests it moved some heavy elements' by next to nothing, and Bi's in Bi₂Se₃ by over half."], "caution": "Some of these results are doubtful; see the notes after them.", "structure": {"cell": {"a": 3.347, "b": 4.273, "c": 4.554}, "sites": [["Sc", "1a", 0, 0, 0], ["Ru", "1f", 0.5, 0.5, 0], ["Cu", "1d", 0.5, 0, 0.5], ["In", "1g", 0, 0.5, 0.5]], "relaxed_in": "r²SCAN", "starting_structure": "a calculated one from the Alexandria database"}, "values": {"sites": {"Sc": {"Vzz_1e21_V_per_m2": 2.48, "asymmetry": 0.64, "isotope": "45Sc", "quadrupole_coupling_size_MHz": 13.2, "highest_NQR_line_MHz": 2.71}, "Ru": {"Vzz_1e21_V_per_m2": 10.4, "asymmetry": 0.46, "isotope": "101Ru", "quadrupole_coupling_size_MHz": 116, "highest_NQR_line_MHz": 33.4}, "Cu": {"Vzz_1e21_V_per_m2": 2.76, "asymmetry": 0.48, "Vzz_axis": "along a", "isotope": "63Cu", "quadrupole_coupling_size_MHz": 14.7, "highest_NQR_line_MHz": 7.62}, "In": {"Vzz_1e21_V_per_m2": -13.0, "asymmetry": 0.38, "isotope": "115In", "quadrupole_coupling_size_MHz": 243, "highest_NQR_line_MHz": 40.0}}}, "ground_state": {"method": "r²SCAN", "program": "dft", "energy_above_hull_meV_per_atom": 67, "magnetic_order": "none"}, "notes_on_the_results": {"notes": ["By Löwdin's projections, Cu's d orbitals hold 9.72 electrons, and dxy + dx²−y² − (dxz + dyz)/2 − dz² is +0.01, with z along the axis of Vzz. These counts move charge from anions to cations, so they compare only between sites with like neighbours, and to about 0.03 electron. A positive imbalance makes Vzz more positive, but uneven p orbitals, which aren't counted, often outweigh it.", "At Sc, Ru and In, a coarser mesh of k-points may change the gradient by up to a quarter, or by 0.04 × 10²¹ V/m² where it is small."]}, "run_times": {"this_property": ["r²SCAN single point with electric field gradients, 2 runs (4 atoms): 18 s (5,760 k-points) and 35 s (15,504 k-points) on 16 vCPUs (Intel Xeon).", "r²SCAN single point (4 atoms, 3,080 k-points): 45 s on 4 vCPUs (Intel Xeon).", "Together these used 17 vCPU-minutes."]}}